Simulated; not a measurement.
{"formula": "Ge2WF8", "space_group": "P-1", "property": "lattice thermal conductivity", "of": {"temperature_K": 600}, "method": {"name": "the phonons' Boltzmann equation by relaxation times, with three-phonon and isotope scattering but none by spins, and wave-like tunnelling between branches, on forces from r²SCAN+U+rVV10", "program": "The DFT code and phono3py 4.13, with our own scripts for the force constants", "known_error": "In our tests near 300 K, some in PBEsol, crystals that were too anharmonic for this method or had imaginary modes came out at 0.3 to 4 times the measured value."}, "notes": ["The crystal is taken as perfectly ordered, and any mixing of its elements on one kind of site, as in a solid solution, would usually lower the conductivity, and greatly if their masses differ widely.", "The forces are those of the antiferromagnetic state that was calculated, at 0 K. Heat that the spins carry is left out, and so is their scattering of phonons. That scattering would lower the lattice's part, above all where the spins are disordered. In our test at 300 K, MnF₂, MnO and MnTe, and NiO and Fe₂O₃ with a U, came out at 0.7 to 1.4 times their measured conductivities, but Cr₂O₃ at 3.4 times.", "An element's sites are numbered in the order in which the structure lists them.", "Wavevectors q are in the reciprocal axes of the conventional cell.", "The values leave out spin–orbit coupling.", "The remaining notes are on the crystal's structure and ground state.", "The magnetic orders were compared without spin–orbit coupling, which is strong on W, and can change which is lowest.", "r²SCAN+U+rVV10 can choose the wrong magnetic order, or give one to a crystal that really has none.", "With a U, an order of the d orbitals can distort a crystal far more than it really does."], "caution": "Some of these results are doubtful; see the notes after them.", "values": {"conductivity_W_per_m_K": null}, "structure": {"cell": {"a": 4.687, "b": 5.586, "c": 7.011, "alpha": 107.67, "beta": 103.78, "gamma": 100.91}, "sites": [["Ge", "2i", 0.1662, 0.6741, 0.3876], ["W", "1a", 0, 0, 0], ["F", "2i", 0.0533, 0.634, 0.8652], ["F", "2i", 0.1185, 0.1458, 0.7975], ["F", "2i", 0.1784, 0.3698, 0.522], ["F", "2i", 0.413, 0.1309, 0.1877]], "relaxed_in": "r²SCAN+U+rVV10 (U = 3 eV on W)", "starting_structure": "a calculated one from the Alexandria database"}, "ground_state": {"method": "r²SCAN+U+rVV10", "program": "dft", "energy_above_hull_meV_per_atom": 37, "magnetic_order": "antiferromagnetic", "kind_of_order_is_decided_in_this_method": false}, "notes_on_the_results": {"notes": ["The conductivity isn't settled, since the fitted force constants give imaginary phonons, among them one of 10i cm⁻¹ at q = (1/3, −5/12, 1/4) (in the Brillouin zone of P-1), with 63% of its kinetic energy on Ge and 30% on F (12% on F4), which may be the fit's error or a real instability.", "With the imaginary modes simply left out, phono3py gives 0.87 W/(m K) at 600 K, as a mean over directions, with principal values from 0.71 to 1.1. That is by relaxation times and tunnelling, and without four-phonon scattering. It may be far off, and counts as no value. In our test in DFT, five real crystals with modes of up to 110i cm⁻¹ came out at 0.3 to 1.9 times their measured conductivities.", "A separate calculation of its harmonic spectrum, by frozen waves, found no imaginary mode at its own wavevectors.", "The remaining notes are on the crystal's structure and ground state.", "The crystal's relaxation began in space group C2/m with 11 atoms in the primitive cell, and didn't keep that symmetry.", "The magnetic order is undecided, since the lowest states are too close to rank with confidence.", "The gap depends on the order: in r²SCAN+U+rVV10 and on the same k-points, another state, with a net moment of 2.0 μB per formula unit, has a gap that is 0.14 eV narrower.", "The gap in r²SCAN+U+rVV10 may be too narrow, but a U on Mo or W can also open a gap in a crystal that is really a metal."]}, "run_times": {"this_property": ["Drawing of randomly displaced supercells: 3 s on 4 vCPUs (AMD EPYC).", "r²SCAN+U+rVV10 single point, 74 runs (spin-polarised): from 15 s (66 atoms, 2 k-points) to 2.3 min (110 atoms, 2×2×2 k-mesh) on 16 vCPUs, summing to 55 min.", "PBEsol+U single point, 2 runs (22 atoms, 36 k-points, spin-polarised): 8 to 9 s each on 16 vCPUs (AMD EPYC).", "PBEsol+U single point, 2 runs (22 atoms, 3×3×3 k-mesh, spin-polarised, light settings): 12 to 16 s each on 4 vCPUs (AMD EPYC).", "PBEsol+U search for the lowest filling of the orbitals, 2 runs (22 atoms, 8 k-points, spin-polarised, light settings): 11 to 66 s each on 4 vCPUs (AMD EPYC).", "PBEsol+U relaxation, 3 runs (22 atoms, spin-polarised): from 7 s (36 k-points, 2 steps) to 51 s (36 k-points, 18 steps) on 16 vCPUs (AMD EPYC), summing to 82 s.", "PBEsol+U single point with band energies, 3 runs (22 atoms, 120 k-points, spin-polarised): from 14 s (bands at 15 k-points) to 38 s (bands at 126 k-points) on 16 vCPUs (AMD EPYC), summing to 77 s.", "PBEsol+U DFPT permittivity and Born charges with their ground state (22 atoms, 36 k-points, further k-points of its own for the field's response, spin-polarised): 57 s on 16 vCPUs (AMD EPYC).", "phono3py, harmonic phonons, after a fit of force constants to given forces (11 atoms, 847 q-points): 2.7 min on 16 vCPUs (AMD EPYC).", "phono3py, phonon Boltzmann transport by relaxation times with three-phonon scattering, after a fit of force constants to given forces (11 atoms, 847 q-points): 6.7 min on 16 vCPUs (AMD EPYC).", "Together these used 18 vCPU-hours."]}}